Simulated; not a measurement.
{"property": "formation energy and charge levels of a defect in a 2D semiconductor or insulator", "host": "monolayer InSe (GaSe type)", "formula": "InSe", "defect": "an adatom of I", "symbol": "I_ad", "series": ["Adatoms on monolayer InSe, with what is put in changing", "Monolayers with I as an adatom, with the host changing"], "method": "Plane-wave PAW DFT in our DFT code, on a free-standing monolayer that repeats only in its plane, with no symmetry and no vibrations. r²SCAN+rVV10 made 92 rough relaxations in a cell of 36 sites at one k-point, from different sites, remade bonds, random moves and net spins, and from the lowest neutral shapes among 120 relaxations in a learned potential. The search had no starts from the learned potential PET-MAD. In 3,051 other cases its starts gave a neutral form over 0.1 eV (4% of a typical gap) below the other first starts' in 1.0%, and such a form of another defect in 2.4%. That test covered only neutral states. r²SCAN+rVV10 relaxed the lowest few at each charge in the main cell of 144 sites at Γ, and HSE06, which has no dispersion here, relaxed the lowest few of those, and each charge's shape at the next. r²SCAN+rVV10 also tried HSE06's lowest. rev-vdW-DF2 relaxed only r²SCAN+rVV10's lowest, or failing that HSE06's. Each of these three functionals has its own lattice, which is held. Forces were brought under 0.025 eV/Å. The charges from −2 to +2 were tried. The screened hybrid is a single point on HSE06's structure. It is r²SCAN with a share of exact exchange that follows the sheet's calculated screening, from 14% at short range to 100% at long range. Spin–orbit coupling is only in the values that name it, which are single points with any moment along the normal. Each listed charge's lowest state in the main cell was tested by our DFT code's search for lower electronic states. A charged cell is corrected to a lone defect by our own form of the dielectric-slab correction (after Komsa and others, Phys. Rev. X 4, 031044), with r²SCAN+rVV10's static polarisabilities and the far atoms' potentials.", "lab_check_and_known_error": "This kind missed its lab check for levels, sites and ionisation energies, and passed it for the type of doping. The levels were measured by tunnelling in Mo and W dichalcogenides on substrates, while these sheets are free, and are themselves uncertain by 0.1 to 0.35 eV. With spin–orbit shifts added, HSE06's one-electron levels missed 21 measured depths by 0.30 eV on average (14% of the gap, against a mark of 10%), mostly by being shallower, and ordered 87% of clearly different pairs rightly. Its charge transition levels missed 12 by 0.29 eV (15%), the screened hybrid's by 0.27 (14%), and both ordered only 55% rightly. HSE06 had the measured type of doping in 24 of 26 cases, and the site, shape or spin in 10 of 14, some of them measured on thicker crystals, and two hosts' ionisation energies missed by 3% on average. Before doubtful measurements were set aside those were 25 of 29, 10 of 15 and, for three hosts, 6%. No formation energy was checked against a measurement. In r²SCAN+rVV10, and mostly in Mo and W dichalcogenides, a cell about twice as large moved formation energies and levels by 0.02 eV on average (under 1% of the mean energy or gap), though a shallow carrier's can move by 0.2. In that functional VASP repeated 49 formation energies to 0.02 eV on average (0.7% of their mean size), and 99 levels to under 0.01 eV (0.3% of the gap). In 59 cases from across this kind, a search with three times the starts found an HSE06 state that was over 0.1 eV lower (4% of a typical gap) at 10 of 195 charges, by up to 0.85 eV, though at none in a Mo or W dichalcogenide.", "definitions": "A defect counts as named while its guests stay near their sites and no other atom leaves its own by most of a bond. Other defects of the same atoms, such as swaps, weren't searched in full. Charge transition levels are thermodynamic, between the lowest shapes and spins found at each charge, and include the weakly screened energy of charging a sheet in vacuum. Of the band gaps, only the screened hybrid's and G₀W₀'s have that energy too, so a level just beyond another method's edge (a negative depth) can be inside a free sheet's gap. The screened hybrid's depths can be a few tenths of an eV too large, as its gap is mostly wider than G₀W₀'s and lacks spin–orbit coupling. A substrate or a dielectric would narrow the gap, and make donors and acceptors shallower. A carrier spreads over the cell if its mean weight on the outer half of the atoms is over 60% of that on all. A charge that is only such a carrier isn't counted, and a method that doesn't hold a charge has no value for its levels. A defect that is positive at mid-gap acts as a donor, and one that is negative as an acceptor, while a neutral one may still be a deep trap. There two charges are given where a level lies within 0.1 eV, and a neutral defect's spread carrier counts as given up. The screening length is 2π times the in-plane polarisability. One-electron levels are Kohn–Sham eigenvalues above that method's valence band, aligned by the far atoms with no charge correction. They're among the ten bands on either side of the last filled one, less those that spread over the cell. Without spin or spin–orbit coupling each holds two electrons. HSE06's solid reservoirs have r²SCAN+rVV10's cells, which are scaled to its own minimum unless they hold layers, chains or molecules. In a limit that is rich in one of the host's elements, the monolayer sets the other's, and no further compound is considered. A method in which the monolayer is unstable against its elements has no such limits. Heights count from the bent sheet, and nearest atoms are in Å from the defect's middle, with z along the normal. Moments are Hirshfeld's. A small v is a vacancy.", "notes": ["I_ad(0) is counted, in r²SCAN+rVV10 and the runs that start from it, with another shape. There: One I lies 2.72 Å beyond the sheet's outer plane of atoms, leaning from its nearest atom, with 1 Se at 2.98 Å.", "At the charge +2, r²SCAN+rVV10 didn't hold a further hole at the defect.", "At the charge -2 a relaxation of the main cell gave no result in r²SCAN+rVV10, so a state or a level may be missing."], "host_values": {"lattice_constants_Å": {"HSE06": [4.039], "r²SCAN+rVV10": [4.007], "rev-vdW-DF2": [4.049]}, "bonds_in_HSE06_Å": {"In–Se": [2.65], "In–In": [2.8]}, "band_gap_eV": {"HSE06": 2.27, "screened hybrid": 3.18, "r²SCAN+rVV10": 2.07, "rev-vdW-DF2": 1.46, "r²SCAN+rVV10 with spin–orbit coupling": 2.05, "G₀W₀ from r²SCAN, on HSE06's structure": 3.02}, "valence_band_from_the_vacuum_eV": {"HSE06": -6.43, "screened hybrid": -6.95, "r²SCAN+rVV10": -6.27, "rev-vdW-DF2": -6.16, "r²SCAN+rVV10 with spin–orbit coupling": -6.24}, "static_screening_length_in_r²SCAN+rVV10_Å": 40.1, "carriers_trapped_by_the_perfect_sheet": {"about": "In the same cells and methods, the sheet with no defect was searched for a pair of holes or of electrons that traps itself, from joined atoms and broken bonds, and in HSE06 for a single carrier, from a few distortions. A positive depth means that they are lower trapped than in the band, and a negative one that the state is metastable. No barrier to trapping was calculated, and none of this was checked against a measurement.", "states": [{"carriers": "a hole", "structure_in_HSE06": "No bond is made or broken. The largest moment is 0.09 μB, on Se.", "transition": "(+1/0)", "above_the_valence_band_eV": {"HSE06": -0.24, "screened hybrid": 0.2}}, {"carriers": "two holes", "structure_in_HSE06": "One In lies 1.09 Å outwards from a site of In, with 3 Se at 2.52 Å. One In lies 1.09 Å outwards from a site of In, with 3 Se at 2.52 Å. Those two sites are 2.80 Å apart, one above the other.", "transition": "(+2/0)", "above_the_valence_band_eV": {"HSE06": -0.41, "screened hybrid": -0.05, "r²SCAN+rVV10": -0.74}}]}, "formation_energy_eV_per_formula_unit": {"HSE06": -1.29, "r²SCAN+rVV10": -1.2, "rev-vdW-DF2": -0.89}}, "formation_energy_when_neutral_eV": {"caution": "Some of these results are doubtful; see the notes after them.", "from solid I (Cmce)": {"HSE06": 0.73, "r²SCAN+rVV10": 0.86, "rev-vdW-DF2": 0.82}, "notes_on_the_results": {"caution": ["In HSE06 the neutral adatom has moved one of the sheet's atoms 1.8 Å off its site, so this isn't a plain adatom's value. At the charge 0, r²SCAN+rVV10 has another shape or spin than HSE06, and rev-vdW-DF2 starts from that."]}}, "energy_released_as_the_free_neutral_atom_joins_the_sheet_eV": {"HSE06": 0.4, "r²SCAN+rVV10": 0.59, "rev-vdW-DF2": 0.69}, "charge_with_the_Fermi_level_at_mid_gap": {"HSE06": "0", "screened hybrid": "0", "r²SCAN+rVV10": "0", "rev-vdW-DF2": "+1 or 0"}, "charges_stable_within_the_gap": {"HSE06": [1, 0, -1], "screened hybrid": [1, 0, -1]}, "charge_transition_levels": [{"transition": "(+1/0)", "caution": "Some of these results are doubtful; see the notes after them.", "from_the_vacuum_eV": {"HSE06": -5.4, "screened hybrid": -5.51, "r²SCAN+rVV10": -5.39, "rev-vdW-DF2": -5.46, "r²SCAN+rVV10 with spin–orbit coupling": -5.43}, "above_the_valence_band_eV": {"HSE06": 1.03, "screened hybrid": 1.44, "r²SCAN+rVV10": 0.88, "rev-vdW-DF2": 0.69, "r²SCAN+rVV10 with spin–orbit coupling": 0.81}, "below_the_conduction_band_eV": {"HSE06": 1.23, "screened hybrid": 1.74, "r²SCAN+rVV10": 1.19, "rev-vdW-DF2": 0.77, "r²SCAN+rVV10 with spin–orbit coupling": 1.24}, "notes_on_the_results": {"caution": ["In HSE06 the neutral adatom has moved one of the sheet's atoms 1.8 Å off its site, so this isn't a plain adatom's value. At the charge 0, r²SCAN+rVV10 has another shape or spin than HSE06, and rev-vdW-DF2 starts from that."]}}, {"transition": "(0/-1)", "caution": "Some of these results are doubtful; see the notes after them.", "from_the_vacuum_eV": {"HSE06": -4.89, "screened hybrid": -4.94, "r²SCAN+rVV10": -4.87, "rev-vdW-DF2": -5.02, "r²SCAN+rVV10 with spin–orbit coupling": -4.83}, "above_the_valence_band_eV": {"HSE06": 1.55, "screened hybrid": 2.0, "r²SCAN+rVV10": 1.4, "rev-vdW-DF2": 1.14, "r²SCAN+rVV10 with spin–orbit coupling": 1.42}, "below_the_conduction_band_eV": {"HSE06": 0.72, "screened hybrid": 1.17, "r²SCAN+rVV10": 0.68, "rev-vdW-DF2": 0.33, "r²SCAN+rVV10 with spin–orbit coupling": 0.63}, "notes_on_the_results": {"caution": ["In HSE06 the neutral adatom has moved one of the sheet's atoms 1.8 Å off its site, so this isn't a plain adatom's value. At the charge 0, r²SCAN+rVV10 has another shape or spin than HSE06, and rev-vdW-DF2 starts from that."]}}], "agreement_of_the_methods": "HSE06, r²SCAN+rVV10 and rev-vdW-DF2 agree on the sign of the formation energy from the elements, and span 0.13 eV, or 15% of the largest. HSE06, screened hybrid, r²SCAN+rVV10 and rev-vdW-DF2 agree on its charge at mid-gap, though a level lies close to there. From the vacuum, the 4 functionals' (+1/0) levels span 0.12 eV, or 5% of HSE06's gap. From the vacuum, the 4 functionals' (0/-1) levels span 0.15 eV, or 7% of HSE06's gap.", "states": [{"charge": 1, "method": "HSE06", "net_spin_μB": 0, "structure": "One In lies 1.69 Å outwards from a site of In, with 3 Se at 2.59, 2.63 and 2.65 Å and 1 I at 2.64 Å. From it, that site's other neighbours are 1 In at 4.10 Å. One Se lies 1.28 Å inwards and 0.42 Å sideways from a site of Se, with 4 In at 2.65, 2.75, 2.79 and 2.89 Å. One Se lies 1.22 Å inwards and 0.37 Å sideways from a site of Se, with 4 In at 2.63, 2.72, 2.77 and 3.03 Å. One I lies 2.91 Å beyond the sheet's outer plane of atoms, leaning from its nearest atom, with 1 In at 2.64 Å. The sheet bends by 0.3 Å across the cell.", "Bader_charges_e": ["In +1.16", "Se -0.88", "Se -0.89", "I -0.36"], "one_electron_levels_in_the_gap_eV": {"HSE06": ["2.10: empty, 52% on Se, 46% on In"], "r²SCAN+rVV10 with spin–orbit coupling": ["1.75 (×2): empty"]}, "charge_correction_eV": 0.68, "nearest_atoms": ["In 0.66 -0.40 3.19", "Se 0.72 1.55 1.39", "Se -1.03 -1.45 1.46", "I -0.20 0.24 5.60", "In 0.39 -0.19 -0.90", "Se 2.90 -1.69 3.05", "In -1.35 -4.13 1.23", "In 2.90 3.21 1.17", "In -3.52 -0.27 1.17", "In -1.55 3.16 1.12", "Se -1.34 5.36 2.54", "In -1.41 -3.96 -1.54", "Se -5.34 -1.54 2.58", "In 2.72 3.20 -1.60", "Se 0.59 1.91 -2.55", "Se -1.35 -1.46 -2.48", "Se -3.35 1.93 2.58", "Se 2.61 5.41 2.58", "Se -3.40 -5.00 2.62", "Se 2.42 -1.40 -2.04", "Se 4.65 2.06 2.75", "Se 0.55 -5.08 2.78", "In 4.72 -0.33 1.62"], "next_states_found": [{"higher_by_eV": {"HSE06": 0.14}, "net_spin_μB": 0, "structure": "One In lies 1.96 Å outwards from a site of In, with 3 Se at 2.62 Å and 1 I at 2.67 Å. One In lies 1.03 Å outwards from a site of In, with 3 Se at 2.52 Å. One I lies 3.38 Å beyond the sheet's outer plane of atoms, in line with a site of In along the normal, with 1 In at 2.67 Å. Those two sites are 2.80 Å apart, one above the other."}]}, {"charge": 0, "method": "HSE06", "net_spin_μB": 1, "structure": "One In lies 1.83 Å outwards and 0.06 Å sideways from a site of In, with 3 Se at 2.60 and 2.62 (×2) Å and 1 I at 2.68 Å. From it, that site's other neighbours are 1 In at 4.57 Å. One Se lies 1.15 Å inwards and 0.37 Å sideways from a site of Se, with 3 In at 2.60 and 2.69 (×2) Å. One I lies 3.13 Å beyond the sheet's outer plane of atoms, leaning from its nearest atom, with 1 In at 2.68 Å. Those two sites are 2.64 Å apart.", "largest_moments_μB": ["In 0.43", "Se 0.15", "Se 0.15", "Se 0.09", "Se 0.08"], "Bader_charges_e": ["In +1.17", "Se -0.89", "I -0.43"], "one_electron_levels_in_the_gap_eV": {"HSE06": ["0.86: up, filled, 54% on Se, 46% on In", "2.07: down, empty, 50% on In, 50% on Se"], "r²SCAN+rVV10 with spin–orbit coupling": ["0.11: filled", "0.26: filled", "0.55: filled", "1.39: empty"]}, "nearest_atoms": ["In 0.86 0.50 3.24", "Se -0.78 -0.45 1.46", "I 0.09 0.05 5.77", "Se 0.94 3.10 2.91", "Se 3.15 -0.74 2.90", "In -3.23 0.62 1.20", "In -1.07 -3.11 1.20", "In 0.87 0.50 -1.33", "Se -5.08 -0.64 2.59", "Se -3.09 -4.08 2.59", "In -1.09 3.99 1.44", "In 2.91 -2.94 1.42", "Se -3.13 2.82 2.64", "Se 0.88 -4.13 2.63", "In -3.21 0.54 -1.58", "In -1.13 -3.05 -1.59", "In 4.95 0.55 1.45", "In 2.96 4.01 1.46"], "next_states_found": [{"higher_by_eV": {"HSE06": 0.02}, "net_spin_μB": 1, "structure": "One In lies 1.91 Å outwards from a site of In, with 3 Se at 2.61 Å and 1 I at 2.69 Å. From it, that site's other neighbours are 1 In at 4.76 Å. One I lies 3.36 Å beyond the sheet's outer plane of atoms, in line with a site of In along the normal, with 1 In at 2.69 Å."}, {"higher_by_eV": {"HSE06": 0.06}, "net_spin_μB": 1, "structure": "One I lies 2.86 Å beyond the sheet's outer plane of atoms, leaning from its nearest atom, with 1 Se at 3.00 Å."}]}, {"charge": -1, "method": "HSE06", "net_spin_μB": 0, "structure": "One In lies 1.76 Å outwards from a site of In, with 3 Se at 2.62 Å and 1 I at 2.74 Å. From it, that site's other neighbours are 1 In at 4.02 Å. One I lies 3.25 Å beyond the sheet's outer plane of atoms, in line with a site of In along the normal, with 1 In at 2.74 Å.", "Bader_charges_e": ["In +1.16", "I -0.51"], "one_electron_levels_in_the_gap_eV": {"HSE06": ["0.02: filled, 64% on Se, 35% on In", "0.09 (×2): filled, 64% on Se, 33% on In", "0.64: filled, 53% on Se, 47% on In"], "r²SCAN+rVV10 with spin–orbit coupling": ["0.03 (×4): filled", "0.09 (×2): filled", "0.19 (×2): filled", "0.64 (×2): filled"]}, "charge_correction_eV": 0.76, "nearest_atoms": ["In 0.00 0.00 3.24", "I 0.00 0.00 5.98", "In 0.00 0.00 -0.77", "Se 0.00 2.59 2.86", "Se 2.24 -1.29 2.86", "Se -2.24 -1.29 2.86", "In -2.02 3.47 1.38", "In 2.02 3.47 1.38", "In 1.99 -3.48 1.38", "In 4.01 0.02 1.38", "In -4.01 0.02 1.38", "In -1.99 -3.48 1.38"]}], "lowest_neutral_shapes_of_the_search": [{"method": "r²SCAN+rVV10, roughly, in the small cell", "above_the_lowest_eV": 0.0, "net_spin_μB": 1, "structure": "One I lies 2.73 Å beyond the sheet's outer plane of atoms, leaning from its nearest atom, with 1 Se at 2.98 Å."}, {"method": "r²SCAN+rVV10, roughly, in the small cell", "above_the_lowest_eV": 0.12, "net_spin_μB": 1, "structure": "One In lies 1.90 Å outwards and 0.07 Å sideways from a site of In, with 3 Se at 2.61 Å and 1 I at 2.69 Å. From it, that site's other neighbours are 1 In at 4.60 Å. One I lies 3.33 Å beyond the sheet's outer plane of atoms, in line with a site of In along the normal, with 1 In at 2.69 Å."}], "run_times": ["r²SCAN+rVV10 single point in our DFT code (36 atoms): 12 s on 4 vCPUs (AMD EPYC).", "r²SCAN+rVV10 rough relaxations of the search, up to eight in turn, in our DFT code, 19 runs (37 atoms): 73 to 10,443 s each on 4 vCPUs (AMD EPYC 9755).", "relaxations with a learned potential, and not DFT (37 atoms): 2 s on one shared H100.", "r²SCAN+rVV10 single point in our DFT code, 5 runs (144 to 145 atoms): 79 to 397 s each on 16 vCPUs (AMD EPYC, AMD EPYC 9755).", "r²SCAN+rVV10 relaxation in our DFT code, 10 runs (145 atoms): 248 to 11,039 s each on 16 vCPUs (AMD EPYC 9755, Intel Xeon 6975P-C).", "HSE06 single point in our DFT code (144 atoms): 15 s on one H200.", "HSE06 relaxation in our DFT code, 9 runs (145 atoms): 18 to 41 s each on one H100.", "HSE06 search for a lower electronic state in our DFT code, 4 runs (145 atoms): 51 to 67 s each on one H100.", "r²SCAN+rVV10 search for a lower electronic state in our DFT code, 4 runs (145 atoms): 564 to 1,059 s each on 16 vCPUs (AMD EPYC 9755).", "screened hybrid single point in our DFT code (144 atoms): 53 s on one H200.", "screened hybrid single point with a search for a lower electronic state in our DFT code, 3 runs (145 atoms): 76 to 174 s each on one H100.", "rev-vdW-DF2 single point in our DFT code (144 atoms): 48 s on 16 vCPUs (AMD EPYC).", "rev-vdW-DF2 relaxation with a search for a lower electronic state in our DFT code, 3 runs (145 atoms): 236 to 608 s each on 16 vCPUs (AMD EPYC 9755).", "r²SCAN+rVV10 spin–orbit single point in our DFT code (144 atoms): 18 s on one H200.", "r²SCAN+rVV10 spin–orbit single point with a search for a lower electronic state in our DFT code, 3 runs (145 atoms): 19 to 51 s each on one H100."]}